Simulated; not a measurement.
{"formula": "Y5Zn2Te", "space_group": "I4/mcm", "property": "orbital make-up of the electronic states", "method": {"name": "r²SCAN, with Löwdin's projections of the states", "program": "our DFT code", "known_error": "In our tests on 61 crystals, our DFT code and VASP agreed within 0.05 eV on a centre and 1 point on a share nine times in ten, but another choice of orbitals often changes a share by 10 to 60% of itself, and typically moves a centre by 0.1 eV, or by 0.3 for an early metal's d and 0.7 for a metal's p."}, "notes": ["Our DFT code projects the states on free atoms' orbitals, made orthogonal by Löwdin's method, and our own script averages over energy, so counts and shares are approximate.", "A shell's centre is the mean energy of the middle 80% of its filled states, over all its element's atoms, and its marks are the means around their 10% and 90% points. Its count includes its share of the bonds, so a formally empty shell has one too.", "In our tests against measurement (in arXiv:1505.05245 and arXiv:2007.11150), r²SCAN put the d states of Zn and Cd 1.6 to 3.2 eV too high.", "Energies are from the Fermi level, and states are counted down to −17 eV. A shell may have gaps between its marks, so its centre is a mean and needn't be a level. Weight in a distant band can pull a mark far out, and the centre too.", "Densities of states are of both spins, and are converged to about 5%, except beside narrow peaks and in dips. Those at the Fermi level are averaged over about 0.1 eV, so beside a steep edge they take in its tail.", "The rest of the states lies in shells that aren't named, such as most elements' outer s, or in no orbital, as between the atoms. Most metals' empty p shells aren't projected on, so their neighbours' counts and shares take in part of that weight.", "The d shell of Y is wide enough to take in part of the neighbours' states, so its weight in the filled states and at the Fermi level can be too high.", "These states are calculated without spin–orbit coupling, which would split Te 5p."], "caution": "The crystal's structure or ground state is in some doubt; see the notes after the results.", "structure": {"cell": {"a": 8.165, "c": 12.657}, "sites": [["Y", "4c", 0, 0, 0], ["Y", "16l", 0.154, 0.654, 0.1414], ["Zn", "8h", 0.359, 0.859, 0], ["Te", "4a", 0, 0, 0.25]], "relaxed_in": "r²SCAN", "starting_structure": "a calculated one from the Alexandria database"}, "values": {"filled_shells": {"Y 4d": {"electrons_per_atom": 2.3, "centre_eV": -1.61, "lower_mark_eV": -4.9, "upper_mark_eV": -0.3}, "Zn 3d": {"electrons_per_atom": 9.9, "centre_eV": -7.17, "lower_mark_eV": -7.3, "upper_mark_eV": -7.1}, "Te 5s": {"electrons_per_atom": 1.7, "centre_eV": -12.7, "lower_mark_eV": -12.8, "upper_mark_eV": -11.7}, "Te 5p": {"electrons_per_atom": 4.5, "centre_eV": -4.53, "lower_mark_eV": -5.3, "upper_mark_eV": -3.1}}, "states_at_the_fermi_level_per_eV_per_atom": 0.64, "mean_states_per_eV_per_atom_in_ranges_from_the_fermi_level": {"−1.5 to 0 eV": 0.76, "−0.3 to 0 eV": 0.64, "0 to 0.3 eV": 0.75, "0 to 1.5 eV": 0.93}, "shares_at_the_fermi_level_percent": {"Y 4d": 82, "Te 5p": 1, "Zn 3d": 1, "the rest": 16}, "states_at_the_fermi_level_per_eV_per_atom_of_its_element": {"Y 4d": 0.84, "Zn 3d": 0.017, "Te 5s": 0.01, "Te 5p": 0.05}}, "ground_state": {"method": "r²SCAN", "program": "our DFT code", "energy_above_hull_meV_per_atom": 21, "magnetic_order": "ferromagnetic", "kind_of_order_is_decided_in_this_method": false}, "notes_on_the_results": {"notes": ["Within 1.5 eV of the Fermi level the density of states, per eV and atom and averaged over about 0.1 eV, is highest (1.30) at +0.50 eV. It stays above half of that from +0.03 to +1.33 eV. Within 1.5 eV of the Fermi level it is lowest (0.48) at −1.35 eV.", "The remaining notes are on the crystal's structure and ground state.", "The magnetic order is undecided, since the lowest states are too close to rank with confidence. DFT often gives a metal weak moments that the real one lacks, so this one's may not be real."]}, "run_times": {"this_property": ["Our DFT code, r²SCAN single point with density of states (16 atoms, 6×6×6 k-mesh, 11×11×11 k-mesh for the density of states, spin-polarised): 1.8 min on 16 vCPUs (AMD EPYC)."]}}